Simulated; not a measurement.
{"formula": "C18H20N2O14S2", "space_group": "P-1", "property": "effective masses", "method": {"name": "r²SCAN+rVV10 without spin–orbit coupling or phonons, as the bare bands' conductivity masses, averaged over each edge's carriers at 300 K", "program": "The DFT code and BoltzTraP2 26.3.1"}, "notes": ["A carrier's mass is the harmonic mean over directions.", "The distance to the next band is the least at one k-point, among the states within 0.1 eV of the edge.", "A density-of-states mass gives the effective density of states at 300 K, and can lie under the conductivity mass where a band isn't parabolic.", "Values are capped at 50 mₑ. A heavier mass is only rough, and the interpolation's noise can make it far too light.", "Coordinates of k are in the reciprocal axes of the conventional cell."], "caution": "The crystal's structure or ground state is in some doubt; see the notes after the results.", "values": {"electron_mass_mₑ": "over 50", "electron_masses_by_direction_mₑ": {"at 4° from a": "over 50", "at 14° from b": "over 50", "at 3° from the normal to the ab plane": "over 50"}, "electron_density_of_states_mass_mₑ": 21, "effective_density_of_conduction_states_at_300_K_per_cm3": 2.5e+21, "conduction_bottom_at": "zone-boundary point k = (0.5, −0.5, 0)", "distance_to_the_next_conduction_band_eV": 1.43, "hole_mass_mₑ": 12, "hole_masses_by_direction_mₑ": {"along b": 4.2, "at 12° from the normal to the bc plane": "over 50", "at 2° from the normal to the ab plane": "over 50"}, "hole_density_of_states_mass_mₑ": 12, "effective_density_of_valence_states_at_300_K_per_cm3": 1.1e+21, "valence_top_at": "zone-boundary point k = (0.5, 0, 0)", "distance_to_the_next_valence_band_eV": 0.25}, "structure": {"cell": {"a": 6.619, "b": 6.795, "c": 12.727, "alpha": 100.4, "beta": 95.96, "gamma": 107.49}, "sites": [["C", "2i", 0.0169, 0.2297, 0.3297], ["C", "2i", 0.08, 0.2744, 0.5237], ["C", "2i", 0.144, 0.7904, 0.4772], ["C", "2i", 0.1577, 0.2817, 0.4264], ["C", "2i", 0.205, 0.831, 0.671], ["C", "2i", 0.2278, 0.3313, 0.6267], ["C", "2i", 0.2849, 0.8414, 0.5754], ["C", "2i", 0.3856, 0.2958, 0.9961], ["C", "2i", 0.3991, 0.6223, 0.9579], ["H", "2i", 0.0991, 0.7616, 0.327], ["H", "2i", 0.1549, 0.6179, 0.151], ["H", "2i", 0.1137, 0.3584, 0.9226], ["H", "2i", 0.1682, 0.8549, 0.1469], ["H", "2i", 0.3294, 0.3289, 0.4279], ["H", "2i", 0.3155, 0.8716, 0.7467], ["H", "2i", 0.2858, 0.1343, 0.9904], ["H", "2i", 0.3095, 0.7122, 0.9238], ["H", "2i", 0.4565, 0.8935, 0.5758], ["H", "2i", 0.4702, 0.5747, 0.313], ["O", "2i", 0.056, 0.844, 0.8807], ["O", "2i", 0.1098, 0.7058, 0.1059], ["O", "2i", 0.1664, 0.3312, 0.7153], ["O", "2i", 0.2247, 0.8078, 0.3863], ["O", "2i", 0.2518, 0.4597, 0.2142], ["O", "2i", 0.2691, 0.1096, 0.2077], ["O", "2i", 0.4314, 0.3827, 0.6163], ["N", "2i", 0.2924, 0.4207, 0.9554], ["S", "2i", 0.1241, 0.236, 0.2088]], "relaxed_in": "r²SCAN+rVV10", "starting_structure": "a measured one from the Crystallography Open Database"}, "ground_state": {"method": "r²SCAN+rVV10", "program": "dft", "energy_above_hull_meV_per_atom": 184, "magnetic_order": "none"}, "notes_on_the_results": {"notes": ["The conduction band comes within 0.02 eV of its bottom at the zone-boundary point k = (0.5, 0, 0) too.", "Electrons, whose edge lies at the zone-boundary point k = (0.5, −0.5, 0): 160 mₑ at 4° from a, 740 at 14° from b and 2800 at 3° from the normal to the ab plane, with a harmonic mean of 370. Their band comes within 0.02 eV of that edge at the zone-boundary point k = (0.5, 0, 0), where the gap counts as direct. Their density-of-states mass, with all bands and valleys, is 21.4 mₑ. At the edge's own wavevector, the next band lies 1.45 eV higher. Among the states within 0.1 eV of the edge, that vertical distance falls to about 1.43 eV.", "Holes, whose edge lies at the zone-boundary point k = (0.5, 0, 0): 4.17 mₑ along b, 2000 at 12° from the normal to the bc plane and 18000 at 2° from the normal to the ab plane, with a harmonic mean of 12.5. Their density-of-states mass, with all bands and valleys, is 12.3 mₑ. At the edge's own wavevector, the next band lies 0.32 eV lower. Among the states within 0.1 eV of the edge, that vertical distance falls to about 0.25 eV.", "The remaining notes are on the crystal's structure and ground state.", "Its volume ends 6% smaller than in the measured structure from which it began. The calculation leaves out thermal and zero-point expansion.", "In our tests on crystals of molecules, so narrow a gap in r²SCAN+rVV10 was typically 25 to 40% narrower than HSE06's, which may itself be too narrow."], "on_the_method": {"known_error": "We have no test on crystals of molecules or on bands as narrow as its electrons' and holes', whose masses depend strongly on the functional, and whose real carriers often hop as small polarons."}}, "run_times": {"this_property": ["r²SCAN+rVV10 single point with band energies, 5 runs (56 atoms, 24 k-points): from 11 s (bands at 2 k-points) to 48 s (bands at 151 k-points) on 16 vCPUs, summing to 3.0 min.", "BoltzTraP2, band interpolation and Boltzmann transport (56 atoms, 3 bands, 173 irreducible k-points): 4 s on 4 vCPUs (AMD EPYC).", "Together these used 48 vCPU-minutes."]}}